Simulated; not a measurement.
{"fragment": "CCHCHCCHC", "formula": "C6H3", "covered_by": "CO*, 4 in the cell, or 4.0 a nm²", "face": "Rh(111)", "about": "Part of a network of reactions for the thermal atomic layer deposition of Rh on itself. The slab was cut from the crystal at rev-vdW-DF2's lattice (a = 3.811 Å), and is 6.6 Å thick, with its lowest 50% of atoms held. In rev-vdW-DF2's tests of this slab with Cl, CO and an adatom, a finer k-mesh than the energies' moved an energy of adsorption by up to 0.01 eV (0.6%), a wider cell (where the site was the same) by 0.04 eV (2.1%), and more held layers by 0.06 eV (3.0%), where the percentages are of those energies' mean size. The clean slab has no moment in rev-vdW-DF2, but r²SCAN+rVV10 has a magnetic state that is 3 meV an atom lower, which isn't used.", "method": "Plane-wave PAW DFT in our DFT code. rev-vdW-DF2 made the structures and vibrations, from starts that learned potentials proposed, and r²SCAN+rVV10, optB88-vdW and RPBE are single points on those structures. optB88-vdW is close kin to rev-vdW-DF2, so their agreement shows little. RPBE has no dispersion, so it binds large fragments too weakly, to the slab and to each other. A star marks what is adsorbed. Energies are electronic, with no zero-point energy unless they say so. PET-MAD ran with D3 dispersion. The slab is Rh64, with its lowest 32 atoms held, in a cell of 1.01 nm² by 25 Å, with a dipole correction. Its k-mesh is 2×2 shifted for structures and 3×3 shifted for energies, which are extrapolated from a Gaussian smearing of 0.2 eV. Each energy had a search for lower electronic states. rev-vdW-DF2's also tested for a magnet, and the other methods have spin only where it found one. In a bond or a structure the slab's atoms are marked (s) and the layer's (l), and z is from the slab's highest atom under the layer alone. Atoms count as bonded within 1.22 times the sum of their covalent radii plus 0.1 Å, and hollows of different stacking aren't told apart. Wavenumbers are with the slab held still, so by the reduced mass the stretch of a bond to one of its atoms is too low, by up to about half where that atom is much the lighter. The layer is held still too, so the stretch of a heavy atom's bond to one of its light atoms can be several times too low. The layer's copies are spectators, and whatever the equation names is added to them. Every structure has that same count, which stay whole on the slab but are arranged anew, and its energy is taken against the layer alone, as its own search arranged it, which needn't be the lowest way. What is added can squeeze the spectators into the rest of a small cell, which can cost more than on a wide face at this coverage. Only a metal atom that is added, bare or in a complex, may bond to spectators, and not if one of its ligands is their like. Any other bond to one counts as another species, and so as another step. Whether such a layer would form, or last at a process's temperature, isn't tested here.", "the_layer_alone_in_rev-vdW-DF2": {"copies_by_their_bonds": {"C to 3 Rh": 4}}, "known_errors": ["Against 9 binding energies of H, O and small molecules on Ru, Rh and Ir, derived from measurements, the mean absolute error was 0.33 eV (29% of the mean size) in rev-vdW-DF2, 0.49 (43%) in r²SCAN+rVV10, 0.33 (29%) in optB88-vdW and 0.29 (25%) in RPBE. In rev-vdW-DF2, all of them were too strong. RPBE's error is mostly that of NH₃ and two alkanes, which it binds too weakly or not at all. In rev-vdW-DF2, 7 differences between them of over 0.2 eV (0.61 on average) were 25% off, and 100% had the right sign. So rev-vdW-DF2 missed our pass mark (0.2 eV and 25%, with differences under 50% off and 85% right in sign). Trends between faces are barely tested. No measured case had a halogen, a precursor or a large ligand, or was on Mo or a compound.", "That check is of clean faces. Among spectators only two values were checked, water's binding among O on Ru and CO's barrier to burning among O on Rh (with 0.44 of a layer, against the measured 0.5), and the mean absolute error was 0.18 eV (20% of the mean size) in rev-vdW-DF2, 0.33 (37%) in r²SCAN+rVV10, 0.18 (21%) in optB88-vdW and 0.27 (30%) in RPBE. These are too few for a pass.", "A lower arrangement may exist. A fragment that is no step's reactant has seldom had such a start.", "Of 161 random states and tops on covered faces, a search twice as long from another seed found one lower by over 0.1 eV for 29 (18%), by 1.12 eV at most, and only a higher one for 25. It found one for 1 of the 2 that had none.", "In 14 random cases with no spin in the narrower cells, VASP's r²SCAN+rVV10 gave the saddles' heights over their two ends within 0.008 eV of this program's on average (1.0% of their mean size), and 0.04 eV at worst."], "search": "The learned potential PET-MAD relaxed 72 starts, and then 32 changes to the lowest. Some were set aside, as it broke up (8 starts); it bonded to a spectator (7 starts). Another learned potential relaxed the lowest again. DFT relaxed 5 of the proposed structures.", "reaction": "6 CH4(g) → CCHCHCCHC* + 10.5 H2(g)", "its_energy_eV": {"covered": {"rev-vdW-DF2": 6.19, "r²SCAN+rVV10": 6.8, "optB88-vdW": 6.4, "RPBE": 8.52, "range": "2.33 eV, 33% of their mean size (0.61 eV without RPBE)", "signs": "agree"}, "clean": {"rev-vdW-DF2": 6.13, "r²SCAN+rVV10": 6.71, "optB88-vdW": 6.37, "RPBE": 8.33}}, "rise_from_the_clean_face_eV": {"rev-vdW-DF2": 0.06, "r²SCAN+rVV10": 0.09, "optB88-vdW": 0.03, "RPBE": 0.19, "range": "0.16 eV, of values near zero (0.06 eV without RPBE)", "signs": "too near zero to tell"}, "in_rev-vdW-DF2": {"bonded": "C to 3 Rh (×3); C to 1 Rh (×3)", "bonded_on_the_clean_face": "C to 3 Rh (×3); C to 1 Rh (×3)", "bonds_to_the_slab_Å": {"C1–Rh(s)": [1.95, 1.99, 2.05], "C2–Rh(s)": [2.19], "C4–Rh(s)": [2.04, 2.27, 2.46], "C5–Rh(s)": [2.23], "C7–Rh(s)": [2.26], "C9–Rh(s)": [1.96, 1.97, 2.02]}, "own_bonds_Å": {"C1–C2": 1.44, "C2–H3": 1.1, "C2–C4": 1.44, "C4–C5": 1.46, "C5–H6": 1.1, "C5–C7": 1.47, "C7–H8": 1.09, "C7–C9": 1.43}, "bader_charge_e": -0.62, "bader_charges_e": {"C1": -0.3, "C2": -0.04, "H3": 0.1, "C4": -0.17, "C5": -0.06, "H6": 0.08, "C7": -0.04, "H8": 0.11, "C9": -0.3}, "work_function_eV": {"the_layer_alone": 6.57, "with_it": 5.8}, "wavenumbers_cm-1": "202 239 284 341 361 426 451 490 508 534 543 597 725 780 832 861 972 1037 1104 1131 1168 1268 1285 1340 3023 3027 3068", "to_the_nearest_spectators_Å": ["C9–C(l) 2.93", "H8–O(l) 3.02", "C1–C(l) 3.25"], "structure_Å": "C1 0.00 0.00 1.22; C2 0.86 -0.81 2.05; H3 1.42 -0.39 2.90; C4 1.02 -2.16 1.60; C5 1.88 -3.21 2.13; H6 2.62 -3.01 2.91; C7 1.24 -4.53 2.06; H8 1.48 -5.33 2.76; C9 0.09 -4.52 1.21; Rh(s) -1.35 -0.66 -0.02; Rh(s) 1.46 -0.66 -0.05; Rh(s) 0.03 1.67 0.14; Rh(s) -0.03 -2.94 0.03; Rh(s) 2.77 -3.03 0.09; Rh(s) 1.45 -5.33 -0.04; Rh(s) -1.32 -5.34 0.14; C(l) -1.38 -7.03 1.48; O(l) 1.51 -8.34 2.67; C(l) 0.05 3.24 1.47"}, "run_times": ["a search for a fragment's layers with the learned potential PET-MAD (104 atoms): 1,546 s on 16 vCPUs (AMD EPYC).", "anneals by molecular dynamics, and relaxations with a learned potential, and not DFT (72 atoms): 79 s on one shared H100.", "relaxations with a learned potential, and not DFT, 2 runs (72 to 81 atoms): 1 to 3 s each on one shared H100.", "rev-vdW-DF2 relaxation of a slab in our DFT code, 10 runs (72 to 81 atoms): 45 to 250 s each on 16 vCPUs (AMD EPYC, Intel Xeon).", "rev-vdW-DF2 single point on a slab in our DFT code, with a search for lower electronic states, 4 runs (72 to 81 atoms): 24 to 1,187 s each on 16 vCPUs (AMD EPYC, Intel Xeon).", "a search for a fragment's poses with the learned potential PET-MAD (73 atoms): 544 s on 16 vCPUs (AMD EPYC).", "a search for a fragment's poses among spectators with the learned potential PET-MAD (81 atoms): 470 s on 16 vCPUs (Intel Xeon).", "r²SCAN+rVV10 single point on a slab in our DFT code, with a search for lower electronic states, 2 runs (72 to 81 atoms): 129 to 336 s each on 16 vCPUs (AMD EPYC, Intel Xeon).", "optB88-vdW single point on a slab in our DFT code, with a search for lower electronic states, 2 runs (72 to 81 atoms): 48 to 61 s each on 16 vCPUs (AMD EPYC).", "RPBE single point on a slab in our DFT code, with a search for lower electronic states, 2 runs (72 to 81 atoms): 36 to 69 s each on 16 vCPUs (AMD EPYC, Intel Xeon).", "rev-vdW-DF2 force constants of an adsorbate by finite differences in our DFT code, 2 runs (81 atoms): 287 to 657 s each on 16 vCPUs (AMD EPYC, Intel Xeon)."]}